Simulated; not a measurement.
{"formula": "NaLiSO4", "space_group": "P31c", "property": "electronic permittivity and Born charges", "method": {"name": "HSE06 perturbation theory, with the ions held, on the structure from r²SCAN", "program": "dft", "known_error": "In our tests of HSE06 on 19 crystals without moments, the electronic permittivity was typically 2% from the measured one, and at worst 35% too low."}, "notes": ["The indices and the reflectance, at normal incidence, hold well below the gap and above the vibrations, and the polarisability is by Clausius and Mossotti's relation. A single permittivity is a mean over directions, and the single index and the reflectance follow from the mean electronic permittivity. The principal indices are listed lowest first, and the birefringence is their spread.", "Tensors have x along a and y in the plane of a and b, and a Born tensor is that of the atom at its site's listed position, with a row for each direction of the field. An element's sites are numbered in the structure's order.", "The structure's stability wasn't tested in HSE06.", "The remaining notes are on the crystal's structure and ground state.", "The gap in r²SCAN is typically 20 to 30% too narrow, by our tests."], "structure": {"cell": {"a": 7.597, "c": 9.835}, "sites": [["Na", "6c", 0.0263, 0.4813, 0], ["Li", "6c", 0.037, 0.791, 0.2287], ["S", "2a", 0, 0, 0.4885], ["S", "2b", "1/3", "2/3", 0.2947], ["S", "2b", "1/3", "2/3", 0.7261], ["O", "2a", 0, 0, 0.3351], ["O", "2b", "1/3", "2/3", 0.1448], ["O", "2b", "1/3", "2/3", 0.8762], ["O", "6c", 0.0983, 0.2119, 0.0383], ["O", "6c", 0.1593, 0.6831, 0.6748], ["O", "6c", 0.2293, 0.7742, 0.347]], "relaxed_in": "r²SCAN", "starting_structure": "a measured one from the Crystallography Open Database"}, "values": {"electronic_permittivity": 2.21, "refractive_index": 1.49, "principal_refractive_indices": [1.484, 1.484, 1.491], "birefringence": 0.007, "reflectance_below_the_gap": 0.038, "electronic_polarisability_Å3_per_formula_unit": 5.62, "electronic_permittivity_tensor": [[2.2, 0, 0], [0, 2.2, 0], [0, 0, 2.22]], "born_charges_e": [{"site": "Na", "mean": 1.13, "tensor": [[1.15, 0.03, 0.01], [0.03, 1.08, -0.02], [0, 0.02, 1.17]]}, {"site": "Li", "mean": 1.09, "tensor": [[1.05, -0.03, 0.19], [-0.07, 1.14, -0.01], [-0.02, 0.05, 1.08]]}, {"site": "S1", "mean": 3.41, "tensor": [[3.36, -0.06, 0], [0.06, 3.36, 0], [0, 0, 3.52]]}, {"site": "S2", "mean": 3.27, "tensor": [[3.27, -0.08, 0], [0.08, 3.27, 0], [0, 0, 3.27]]}, {"site": "S3", "mean": 3.31, "tensor": [[3.33, -0.02, 0], [0.02, 3.33, 0], [0, 0, 3.26]]}, {"site": "O1", "mean": -1.5, "tensor": [[-1.06, -0.01, 0], [0.01, -1.06, 0], [0, 0, -2.39]]}, {"site": "O2", "mean": -1.39, "tensor": [[-1.05, 0.03, 0], [-0.03, -1.05, 0], [0, 0, -2.08]]}, {"site": "O3", "mean": -1.36, "tensor": [[-1.0, -0.01, 0], [0.01, -1.0, 0], [0, 0, -2.09]]}, {"site": "O4", "mean": -1.4, "tensor": [[-1.02, 0.01, -0.04], [0.06, -1.95, -0.39], [-0.02, -0.36, -1.22]]}, {"site": "O5", "mean": -1.38, "tensor": [[-2.1, 0.1, -0.29], [0.08, -0.96, 0.02], [-0.32, 0.02, -1.09]]}, {"site": "O6", "mean": -1.35, "tensor": [[-1.77, 0.43, 0.21], [0.38, -1.19, -0.17], [0.25, -0.17, -1.1]]}]}, "measured": ["The measured refractive index is 1.495, for light polarised along c, on a sample made by melting (Swanson et al., NBS Monograph 25, Section 6, 1968).", "The measured refractive index is 1.491, for light polarised in the basal plane, on a sample made by melting (Swanson et al., NBS Monograph 25, Section 6, 1968).", "An index that is measured with visible or near-infrared light lies above its long-wavelength limit, and the more so the nearer the light is to the gap.", "Measured: refractive index 1.49 (trigonal 3m, in the basal plane).", "Measured: refractive index 1.495 (trigonal 3m, along c)."], "ground_state": {"method": "r²SCAN", "program": "dft", "energy_above_hull_meV_per_atom": 0, "magnetic_order": "none"}, "run_times": {"this_property": ["HSE06 single point (42 atoms, 2×2×2 k-mesh): 22 s on 16 vCPUs (Intel Xeon).", "HSE06 DFPT permittivity and Born charges with their ground state (42 atoms, 2×2×2 k-mesh, further k-points of its own for the field's response): 76 s on 16 vCPUs (Intel Xeon).", "Together these used 26 vCPU-minutes."]}}